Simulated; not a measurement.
{"formula": "C14H18Br4GeN2", "space_group": "C2/m", "property": "refractive index and optical absorption", "method": {"name": "r²SCAN+rVV10 by independent particles, moved to HSE06's gap, without excitons, local fields, phonons or spin–orbit coupling", "program": "dft", "known_error": "In our tests on three crystals of molecules or rare-gas atoms the refractive index was 6 to 9% too high, partly because their relaxed cells are denser than the measured ones."}, "notes": ["Local fields, which are strong in a molecule or a molecular ion, would lower the index most along its bonds, and can halve the birefringence.", "The onsets rest on HSE06's gap, which is too narrow in such crystals, and leave out excitons, which lower a real edge and so take back much of that error, or reverse it. In our two tests, that gap lay 0.3 and 0.4 eV above the measured edge of absorption.", "Coordinates of k are in the reciprocal axes of the conventional cell.", "The remaining notes are on the crystal's structure and ground state.", "In a crystal of molecules, the gap in r²SCAN+rVV10 was typically 35 to 45% narrower than by G₀W₀ in our tests."], "values": {"refractive_index_at_long_wavelengths": 1.84, "electronic_permittivity": 3.37, "refractive_index_at_589_nm": 1.89, "refractive_index_at_589_nm_by_polarisation": {"along b": 1.77, "along a": 1.91, "perpendicular to the ab plane": 1.97}, "birefringence_at_long_wavelengths": 0.179, "birefringence_at_589_nm": 0.193, "abbe_number": 22, "onset_of_direct_absorption_at_1_per_μm_eV": 3.52, "onset_above_band_gap_eV": 0.58, "onset_of_direct_absorption_at_10_per_μm_eV": 4.98, "direct_absorption_at_589_nm_per_μm": 0, "efficiency_of_an_ideal_solar_cell_0.5_μm_thick_by_direct_absorption_percent": 1.0}, "structure": {"cell": {"a": 16.232, "b": 7.216, "c": 8.077, "beta": 113.18}, "sites": [["N", "4i", 0.1296, 0, 0.9988], ["H", "4i", 0.0792, 0, 0.7211], ["H", "4i", 0.1656, 0, 0.5466], ["H", "4i", 0.1885, 0, 0.276], ["H", "4i", 0.344, 0, 0.4501], ["H", "4i", 0.3658, 0, 0.9975], ["H", "8j", 0.0915, 0.3787, 0.6475], ["H", "8j", 0.2311, 0.3784, 0.3559], ["Ge", "2a", 0, 0, 0], ["C", "4i", 0.1399, 0, 0.8425], ["C", "4i", 0.2014, 0, 0.1544], ["C", "4i", 0.224, 0, 0.8353], ["C", "4i", 0.2315, 0, 0.6568], ["C", "4i", 0.2883, 0, 0.1612], ["C", "4i", 0.2989, 0, 0.9979], ["C", "4i", 0.3661, 0, 0.3391], ["Br", "8j", 0.0454, 0.2426, 0.2315]], "relaxed_in": "r²SCAN+rVV10", "starting_structure": "a measured one from the Crystallography Open Database"}, "ground_state": {"method": "r²SCAN+rVV10", "program": "dft", "energy_above_hull_meV_per_atom": 139, "magnetic_order": "none"}, "notes_on_the_results": {"notes": ["Every transition is moved up by 0.80 eV, which makes the least direct gap 2.94 eV, as in HSE06. That is also its band gap.", "The transition across r²SCAN+rVV10's least direct gap, at the zone-boundary point k = (1, 0, 0), is forbidden or nearly so: its Kane energy 2|p|²/m is under 0.01 eV. The first transition at that point whose mean Kane energy is 1 eV or more lies 2.43 eV higher.", "Direct absorption that is under 1 per μm, but can still matter in a thick piece, begins at the least direct gap of 2.94 eV.", "Some polarisation reaches 1 per μm at 3.50 eV, and at 4.23 eV all of them do, a spread of 0.73 eV. The first polarisation lies along b and the last at 3° from a, 90° apart.", "Up to 10 eV, the mean ε₂, smoothed by 0.1 eV, has peaks of 0.58 at 3.7 eV, 4.1 at 5.6 eV, 4.1 at 6.8 eV and 3.2 at 8.8 eV.", "Sunlight (AM1.5G) offers 2.2 mA/cm² above the band gap of 2.94 eV, of which a film 500 nm thick on a mirror, with no reflection at its front, absorbs 0.4. With only the radiative loss of a perfect absorber with that gap, a film's efficiency would be 1.0%."]}, "run_times": {"this_property": ["HSE06 single point with band energies (39 atoms, 30 k-points, bands at 2 k-points): 24 s on 16 vCPUs (AMD EPYC).", "r²SCAN+rVV10 single point with independent-particle optics, 2 runs (39 atoms, 48 k-points): 24 s (1 k-point for the optics, 52 empty bands) and 3.2 min (101 empty bands, k·p interpolation between the k-points) on 16 vCPUs.", "Together these used 63 vCPU-minutes."]}}